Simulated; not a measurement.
{"property": "how strain changes a hop's barrier", "host": "zinc-blende GaSb", "formula": "GaSb", "defect": "an interstitial He", "symbol": "He_i", "method": "Plane-wave PAW DFT, in a supercell of 256 sites with one k-point away from Γ, Gaussian smearing of 0.01 eV and no symmetry, at 0 K and without vibrations, dispersion or spin–orbit coupling. The starts are the lowest form and the highest saddle of the lowest path for long-range travel that a search with elastic bands had found in r²SCAN, without strain and with an older build. r²SCAN relaxed the atoms to 0.005 eV/Å without strain, and to 0.01 at each strain of the series. The saddle, to twice those forces, came from a minimum-mode search that tested its curvature and order once but not its ends, and was mostly followed by relaxations across that mode and our own Newton steps along it. HSE06 and PBEsol each moved the atoms again, without strain. Each method has its own lattice and elastic constants, and its cutoff's middle is 450 eV in r²SCAN, 390 eV in HSE06 and 390 eV in PBEsol. Each relaxed cell was searched for lower electronic states. A strained one starts from the unstrained structure and magnetic order, so another form may come lower under strain. Dipoles come from the stress less the perfect supercell's, averaged over the defect's own symmetry.", "known_error": "This kind missed its check against measurements. The main methods missed five measured migration volumes, all small, by 93% of their mean size on average. Only one was in a host with a gap, germanium, where r²SCAN has the right sign but over twice the size. No saddle's anisotropy was checked. A migration volume can depend on the supercell's size, mostly in oxides and Ge. In r²SCAN a larger supercell changed 13 of 77 migration volumes by over 10% and 0.5 Å³, with a median of 19% among those. Ten of them were among the 32 in oxides, and two among the five in Ge.", "definitions": "Strain and stress are positive in tension. The conventional cell's a lies along x and its b in the plane of x and y, and tensors are listed as xx, yy, zz, yz, xz and xy. The elastic dipole is minus the formation energy's slope in the strain, with the atoms' chemical potentials fixed. The relaxation volume is that energy's slope in the pressure, where 1 Å³ is 6.24 meV/GPa. It's the crystal's change of volume at a fixed number of sites. An atom's listed neighbours are only its nearest, and may leave out bonds that are over about a tenth longer. The barrier is the saddle's energy over the lowest form's, which needn't lie beside it, and leaves out the defect's formation. The migration dipole is the saddle's less the mean over the lowest form's orientations, and a positive migration volume means that pressure raises the barrier. Under biaxial strain the crystal is a film on the named plane with a free face, and under uniaxial stress a bar along the named direction with free sides, both by linear elasticity. Slopes are for the printed orientation under each equivalent plane or direction. The series takes at each sign the one that lowers the energy most, as if the defect could turn, and does so for the form and the saddle separately, so it gives the easiest copy of this hop, which needn't be enough for long-range travel. The barrier's slopes hold only while a strain splits the lowest form's orientations by less than kT.", "notes": ["This charge needn't be the stable one at a given Fermi level."], "host_crystal": {"space_group": "F-43m", "a_b_c_Å": {"r²SCAN": [6.132, 6.132, 6.132], "HSE06": [6.141, 6.141, 6.141], "PBEsol": [6.111, 6.111, 6.111]}, "volume_per_atom_Å3": {"r²SCAN": 28.82, "HSE06": 28.94, "PBEsol": 28.53}, "bulk_modulus_GPa": {"r²SCAN": 54, "HSE06": 54, "PBEsol": 48}, "elastic_constants_in_r²SCAN_GPa": {"C11": 87, "C12": 37, "C44": 44}, "band_gap_eV": {"r²SCAN": 0.42, "HSE06": 0.73}, "gap_under_pressure_meV_per_GPa": {"r²SCAN": 141.1, "HSE06": 153.1}}, "lowest_form": {"charge": 0, "net_spin_μB": 0, "structure_in_r²SCAN": {"point_group_within_0.04_Å": "-43m", "in_words": "One He lies between the sites, with 4 Ga at 2.70 Å and 6 Sb at 3.08 Å.", "nearest_atoms_Å": ["He 0.00 0.00 0.00", "Ga -1.56 -1.56 -1.56", "Ga 1.56 1.56 -1.56", "Ga 1.56 -1.56 1.56", "Ga -1.56 1.56 1.56", "Sb 3.08 0.00 0.00", "Sb 0.00 0.00 3.08", "Sb 0.00 0.00 -3.08", "Sb 0.00 -3.08 0.00", "Sb -3.08 0.00 0.00", "Sb 0.00 3.08 0.00"]}, "Bader_charges_and_volumes_in_r²SCAN": "He -0.07 e and 7.0 Å³; the perfect host's Ga +0.38 e and 20.9 Å³; the perfect host's Sb -0.38 e and 36.8 Å³", "elastic_dipole_eV": {"r²SCAN": [1.5, 1.5, 1.5, 0.0, 0.0, 0.0], "HSE06": [1.4, 1.4, 1.4, 0.0, 0.0, 0.0], "PBEsol": [1.3, 1.3, 1.3, 0.0, 0.0, 0.0]}, "relaxation_volume_Å3": {"r²SCAN": 4.3, "HSE06": 4.2, "PBEsol": 4.3}}, "saddle": {"charge": 0, "net_spin_μB": 0, "structure_in_r²SCAN": {"point_group_within_0.04_Å": "3m", "in_words": "One He lies between the sites, with 3 Ga at 2.61 Å and 3 Sb at 2.62 Å.", "nearest_atoms_Å": ["He 0.00 0.00 0.00", "Ga 0.75 0.75 -2.39", "Ga 0.75 -2.39 0.75", "Ga -2.39 0.75 0.75", "Sb -0.87 -0.87 2.31", "Sb 2.31 -0.87 -0.87", "Sb -0.87 2.31 -0.87"]}, "Bader_charges_and_volumes_in_r²SCAN": "He -0.08 e and 6.9 Å³", "elastic_dipole_eV": {"r²SCAN": [2.5, 2.5, 2.5, -1.3, -1.3, -1.3], "HSE06": [2.5, 2.5, 2.5, -1.2, -1.2, -1.2], "PBEsol": [2.3, 2.3, 2.3, -1.2, -1.2, -1.2]}, "relaxation_volume_Å3": {"r²SCAN": 7.6, "HSE06": 7.4, "PBEsol": 7.8}}, "hop": {"largest_moves_between_its_ends": "He by (1.6, 1.5, 1.5) Å", "barrier_eV": {"r²SCAN": 0.57, "HSE06": 0.55, "PBEsol": 0.51}, "migration_dipole_eV": {"r²SCAN": [1.1, 1.1, 1.1, -1.3, -1.3, -1.3], "HSE06": [1.1, 1.1, 1.1, -1.2, -1.2, -1.2], "PBEsol": [1.0, 1.0, 1.0, -1.2, -1.2, -1.2]}, "migration_volume_Å3": {"r²SCAN": 3.3, "HSE06": 3.2, "PBEsol": 3.4}, "slopes_of_the_barrier": {"meV_per_%_of_biaxial_strain": {"(0 0 1), (0 1 0), (1 0 0)": {"r²SCAN": -13, "HSE06": -13, "PBEsol": -11}}, "meV_per_%_of_strain_under_uniaxial_stress": {"[1 1 0], [0 1 1], [1 0 1]": {"r²SCAN": 7, "HSE06": 7, "PBEsol": 7}, "[1 -1 0], [1 0 -1], [0 1 -1]": {"r²SCAN": -20, "HSE06": -19, "PBEsol": -17}}}, "classical_rates_with_an_assumed_prefactor_of_1e13_per_s": {"at_400_°C": {"log10_of_hops_per_s": {"r²SCAN": 8.7, "HSE06": 8.9, "PBEsol": 9.2}, "factor_at_1_GPa_of_pressure": {"r²SCAN": 0.7, "HSE06": 0.71, "PBEsol": 0.69}, "range_of_the_methods_in_decades": 0.5}}}, "agreement_of_the_methods": "Each of the defect's volumes and slopes has 3 methods. Of the 5 that aren't close to zero, they agree on every sign, and their range is a median 5% of the largest size.", "series_in_r²SCAN": {"hydrostatic_pressure": {"volume_change_%": [-1.5, 0.0, 1.5], "pressure_GPa": [0.83, 0.0, -0.77], "lowest_form": {"change_in_formation_energy_meV": [22, 0, -21], "mean_distance_from_He_to_its_4_nearest_Ga_Å": [2.682, 2.696, 2.709]}, "saddle": {"change_in_formation_energy_meV": [39, 0, -38], "mean_distance_from_He_to_its_3_nearest_Ga_Å": [2.597, 2.61, 2.623]}, "barrier_eV": [0.591, 0.575, 0.559]}, "biaxial_strain_on_(0 0 1)_unless_another_is_named": {"strain_%": [-2.0, -1.0, 0.0, 1.0, 2.0], "stress_GPa": [-1.99, -0.96, 0.0, 0.89, 1.71], "volume_change_per_unit_strain": 1.15, "lowest_form": {"change_in_formation_energy_meV": [39, 18, 0, -15, -28], "mean_distance_from_He_to_its_4_nearest_Ga_Å": [2.676, 2.686, 2.696, 2.706, 2.717]}, "saddle": {"change_in_formation_energy_meV": [60, 30, 0, -29, -56], "mean_distance_from_He_to_its_3_nearest_Ga_Å": [2.589, 2.6, 2.61, 2.621, 2.632]}, "barrier_eV": [0.596, 0.586, 0.575, 0.561, 0.546]}, "uniaxial_stress_along_[1 1 0]_unless_another_is_named": {"strain_%": [-1.0, 0.0, 1.0], "stress_GPa": [-0.92, 0.0, 0.87], "volume_change_per_unit_strain": 0.56, "lowest_form": {"change_in_formation_energy_meV": [8, 0, -8], "mean_distance_from_He_to_its_4_nearest_Ga_Å": [2.691, 2.696, 2.701]}, "saddle": {"direction": ["[1 1 0]", null, "[1 -1 0]"], "change_in_formation_energy_meV": [0, 0, -27], "mean_distance_from_He_to_its_3_nearest_Ga_Å": [2.608, 2.61, 2.618]}, "barrier_eV": [0.567, 0.575, 0.555]}}, "run_times": ["r²SCAN relaxation and search for lower states of the perfect supercell, in the DFT code (256 atoms): 336 s on 32 vCPUs (Intel Xeon).", "r²SCAN relaxation and search for lower states, in the DFT code (257 atoms): 582 s on 32 vCPUs (AMD EPYC 9755).", "r²SCAN relaxations and searches for lower states under strain of the perfect supercell, in the DFT code, 4 runs (256 atoms): 1,083 to 1,959 s each on 32 vCPUs (AMD EPYC 9755).", "r²SCAN relaxations and searches for lower states under strain, in the DFT code (257 atoms): 5,184 s on 32 vCPUs (AMD EPYC 9755).", "r²SCAN saddle search and search for lower states, in the DFT code (257 atoms): 2,617 s on 32 vCPUs (AMD EPYC 9755).", "r²SCAN saddle searches and searches for lower states under strain, in the DFT code (257 atoms): 3,794 s on 32 vCPUs (Intel Xeon 6975P-C).", "HSE06 relaxation and search for lower states of the perfect supercell, in the DFT code (256 atoms): 101 s on one H100.", "HSE06 relaxation and search for lower states, in the DFT code (257 atoms): 111 s on one H100.", "HSE06 saddle search and search for lower states, in the DFT code (257 atoms): 109 s on one H100.", "PBEsol relaxation and search for lower states of the perfect supercell, in the DFT code (256 atoms): 371 s on 32 vCPUs (AMD EPYC 9755).", "PBEsol relaxation and search for lower states, in the DFT code (257 atoms): 393 s on 32 vCPUs (AMD EPYC 9755).", "PBEsol saddle search and search for lower states, in the DFT code (257 atoms): 384 s on 32 vCPUs (AMD EPYC 9755)."]}